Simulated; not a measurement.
{"material": "Y₃Si₅ on AlGaSb₂(110)", "family": "semiconductors under one contact", "design": {"semiconductor": "AlGaSb2", "face": "(110)", "contact": "Y3Si5"}, "name": "Y₃Si₅ on AlGaSb₂(110)", "semiconductor": "AlGaSb2", "semiconductor_face": "(110)", "contact": "Y3Si5", "contact_structure": "AlB₂ type with ordered vacancies", "contact_space_group": "P-62m", "spin": "none, so any magnetic order is left out", "terminating_element": null, "segregated_element": null, "method": "Periodic cells of alternating semiconductor and contact, each with two interfaces and its own orientation of the contact, which takes the strain. The learned potential PET-MAD chose each cell's endings and arrangement. Our DFT code then relaxed all but the semiconductor's middle in r²SCAN (PAW, 480 eV). A barrier joins r²SCAN's Fermi level to the bulk's HSE06 band edges through the electrostatic potential in that middle, with spin–orbit coupling in the valence edge. It and the interface energy are means of the cell's two interfaces. The interface energy is against the bulk semiconductor and the strained contact, whose strain energy is the learned potential's, at the chemical potentials given, which are in the middle of any range that is left free, and against the pure element for any added atoms. That with no reservoir has each cell at the potentials that favour it least, of those that the two crystals allow with the difference between the two mixed elements held as given. A relaxation has settled once its forces are under 0.12 eV/Å and the next step promises under 0.03 eV, or once they are under 0.35 eV/Å and two steps have gained under 0.03 eV.", "check_against_measurements": {"summary": "The calculated electron barriers were compared with 84 published values, for cleanly laid metals and a few silicides on 16 semiconductors, and their difference between two semiconductors under one contact was 0.42 eV off (root mean square), or 0.38 eV without two partly finished cases. Diamond, SiC, GaN and ZnO were then set aside, as their barriers had been 0.6 to 1.2 eV off in separate checks of changing the contact, and on the other eleven it was 0.30 eV off, against 0.58 eV for predicting none, with barriers that were 0.16 eV too low on average, and nearly 0.4 eV on ZnS, ZnTe and CdTe. The difference between two contacts on one III–V crystal was worse than predicting none, and so was that between two nitrides or other such compounds on Si or Ge. On Ge, counting a later comparison, six of the seven contacts that were calculated under 0.35 eV measure 0.49 to 0.60. The ordered alloys, InAs, GaSb, AlSb, AlP, BP, BAs, BeTe, CdSe, the polar faces of CdS, compound contacts on any of these but Si and Ge, hole barriers, interface energies and the effect of changing the face are unchecked.", "properties": {"electron barrier": {"bar": "missed, with an error in a change of 0.42 eV, against a bar of 0.40 and 1.50 for predicting no change, once two partly finished cases are counted", "least_change_taken_as_resolved": "0.45 eV"}}, "failed": {"a barrier's change between two contacts on one III–V crystal": "an error in a change of 0.22 eV, against a bar of 0.40 and 0.17 for predicting no change", "a barrier's change between two nitrides or other such compounds on Si or Ge": "an error in a change of 0.36 eV, against a bar of 0.40 and 0.26 for predicting no change"}}, "notes": ["every interface is clean and at 0 K; the search lets the outer 3 to 4 Å of each crystal mix, which for a reactive metal can take up most or all of the contact, as that may be only 11 Å thick", "the search is short and can miss the lowest arrangement, and the barriers have no image lowering or band bending", "the k-mesh is shifted to leave out the zone's centre, so states at a band's very edge aren't sampled; a negative barrier means that the Fermi level lies in the band, and its size is rough", "VASP supplied the band edges' small steps from the k-mesh to the true extrema, and the spin–orbit shift", "the two mixed elements' chemical potentials differ as the energies of formation of AlSb and GaSb do, or as nearly as the contact allows", "AlGaSb₂ is an ordered crystal, which stands for the alloy with equal parts", "a parent compound's calculated gap is 0.2 to 0.4 eV too narrow, so this crystal's is probably narrower than the real alloy's"], "caution": "Some of these results are doubtful; see the notes after them.", "electron_barrier_eV": 0.58, "hole_barrier_eV": 0.27, "hse06_band_gap_eV": 0.85, "interface_energy_J_per_m2": -0.15, "interface_energy_with_no_reservoir_J_per_m2": 0.42, "values_are": "means over the cells", "cells_without_a_result": 0, "barrier_standard_error_eV": 0.14, "barrier_standard_error_is": "from the 0.14 eV by which such a contact's cells usually scatter", "chemical_potentials_against_the_elements_eV": {"Al": -0.3, "Ga": -0.23, "Sb": -0.23, "Y": -0.96, "Si": -0.58}, "cells": [{"contact_face": "(11-20)", "contact_strains_percent": [7.0, 4.7], "area_angstrom2": 107.2, "formula": "Al24Ga23Sb50Si38Y30", "electron_barrier_eV": 0.58, "hole_barrier_eV": 0.27, "interface_energy_J_per_m2": -0.15, "rough_electron_barriers_at_the_semiconductors_upper_and_lower_faces_from_the_field_in_its_middle_eV": [0.53, 0.63], "k_mesh": [4, 2, 1], "largest_force_eV_per_angstrom": 0.112, "relaxation_settled": true, "thickest_mixed_layer_angstrom": 2.1, "contact_atoms": 68, "contact_atoms_over_3.6_angstrom_from_the_semiconductors": 41, "structure_from_the_learned_potential": {"lattice_angstrom": [[8.716, 0.0, 0.0], [0.0, 12.304, 0.0], [0.001, -1.234, 40.427]], "species": ["Si", "Y", "Y", "Y", "Y", "Si", "Si", "Si", "Si", "Ga", "Si", "Si", "Ga", "Si", "Ga", "Y", "Y", "Y", "Y", "Y", "Y", "Sb", "Sb", "Sb", "Sb", "Sb", "Sb", "Al", "Al", "Sb", "Sb", "Al", "Al", "Ga", "Ga", "Sb", "Sb", "Sb", "Sb", "Ga", "Ga", "Sb", "Al", "Sb", "Al", "Sb", "Al", "Sb", "Al", "Ga", "Sb", "Ga", "Sb", "Ga", "Sb", "Ga", "Sb", "Sb", "Al", "Sb", "Al", "Sb", "Al", "Sb", "Al", "Ga", "Sb", "Ga", "Sb", "Ga", "Sb", "Ga", "Sb", "Sb", "Al", "Sb", "Al", "Sb", "Al", "Sb", "Al", "Ga", "Sb", "Ga", "Sb", "Ga", "Sb", "Ga", "Sb", "Sb", "Sb", "Al", "Al", "Sb", "Sb", "Al", "Al", "Ga", "Ga", "Sb", "Sb", "Ga", "Ga", "Sb", "Sb", "Al", "Al", "Sb", "Sb", "Sb", "Sb", "Al", "Al", "Sb", "Sb", "Y", "Y", "Y", "Y", "Y", "Y", "Si", "Si", "Si", "Si", "Si", "Si", "Si", "Si", "Si", "Si", "Y", "Y", "Y", "Y", "Y", "Y", "Si", "Si", "Si", "Si", "Si", "Si", "Si", "Si", "Si", "Si", "Y", "Y", "Y", "Y", "Y", "Y", "Si", "Si", "Si", "Si", "Si", "Si", "Si", "Si", "Si", "Si", "Y", "Y"], "cartesian_positions_angstrom": [[6.541, 0.528, -17.352], [8.682, 2.646, -16.146], [4.402, 2.645, -16.147], [0.001, 10.81, -16.184], [4.359, 10.803, -16.183], [2.184, 0.53, -15.426], [6.552, 8.901, -15.111], [2.183, 4.966, -14.867], [6.548, 4.462, -14.885], [2.182, 8.43, -14.804], [6.544, 0.748, -15.018], [2.186, 2.635, -14.1], [6.515, 6.763, -14.036], [2.182, 10.857, -13.96], [6.542, 10.919, -13.72], [0.09, 0.49, -12.976], [4.276, 0.494, -12.978], [4.422, 8.978, -12.823], [8.661, 8.985, -12.819], [4.334, 4.774, -12.727], [0.028, 4.774, -12.725], [6.54, 2.481, -12.126], [2.181, 7.074, -11.934], [2.18, 2.172, -11.573], [6.549, 6.973, -11.448], [4.311, 10.845, -10.195], [0.054, 10.846, -10.192], [2.182, 9.1, -9.993], [6.54, 9.312, -9.933], [4.395, 4.725, -9.587], [8.683, 4.717, -9.584], [6.536, 3.161, -9.584], [2.183, 3.402, -9.243], [4.37, 12.177, -7.734], [8.709, 12.179, -7.732], [6.54, 7.834, -7.659], [2.18, 7.783, -7.646], [6.54, 1.414, -7.617], [2.183, 1.387, -7.567], [4.379, 6.3, -7.54], [8.698, 6.297, -7.54], [8.716, 10.772, -5.448], [6.537, 9.228, -5.448], [8.716, 4.62, -5.448], [6.537, 3.076, -5.448], [4.358, 10.772, -5.448], [2.179, 9.228, -5.448], [4.358, 4.62, -5.448], [2.179, 3.076, -5.448], [8.716, 0.0, -3.269], [6.537, 7.684, -3.269], [8.716, 6.152, -3.269], [6.537, 1.532, -3.269], [4.358, 0.0, -3.269], [2.179, 7.684, -3.269], [4.358, 6.152, -3.269], [2.179, 1.532, -3.269], [8.716, 10.772, -1.09], [6.537, 9.228, -1.09], [8.716, 4.62, -1.09], [6.537, 3.076, -1.09], [4.358, 10.772, -1.09], [2.179, 9.228, -1.09], [4.358, 4.62, -1.09], [2.179, 3.076, -1.09], [8.716, 0.0, 1.09], [6.537, 7.684, 1.09], [8.716, 6.152, 1.09], [6.537, 1.532, 1.09], [4.358, 0.0, 1.09], [2.179, 7.684, 1.09], [4.358, 6.152, 1.09], [2.179, 1.532, 1.09], [8.716, 10.772, 3.269], [6.537, 9.228, 3.269], [8.716, 4.62, 3.269], [6.537, 3.076, 3.269], [4.358, 10.772, 3.269], [2.179, 9.228, 3.269], [4.358, 4.62, 3.269], [2.179, 3.076, 3.269], [8.716, 0.0, 5.448], [6.537, 7.684, 5.448], [8.716, 6.152, 5.448], [6.537, 1.532, 5.448], [4.358, 0.0, 5.448], [2.179, 7.684, 5.448], [4.358, 6.152, 5.448], [2.179, 1.532, 5.448], [8.714, 4.576, 7.605], [4.354, 4.576, 7.605], [6.534, 3.042, 7.625], [2.175, 3.039, 7.624], [4.353, 10.785, 7.633], [8.714, 10.785, 7.633], [2.174, 9.238, 7.647], [6.532, 9.244, 7.638], [8.708, 6.245, 9.652], [4.35, 6.246, 9.652], [2.176, 1.532, 9.831], [6.534, 1.534, 9.832], [4.356, 12.237, 9.885], [8.712, 12.237, 9.885], [6.53, 7.728, 9.84], [2.171, 7.728, 9.86], [6.533, 3.433, 11.779], [2.175, 3.436, 11.776], [4.366, 10.583, 12.054], [8.702, 10.583, 12.054], [4.356, 5.024, 12.048], [8.71, 5.024, 12.048], [6.534, 9.014, 12.264], [2.175, 9.062, 12.266], [6.536, 1.24, 13.39], [2.178, 1.246, 13.381], [-0.017, 7.367, 14.402], [4.373, 7.367, 14.402], [4.359, 3.314, 14.642], [8.712, 3.314, 14.642], [4.361, 11.734, 14.872], [0.006, 11.734, 14.872], [6.542, 9.465, 15.223], [2.184, 9.437, 15.179], [6.538, 5.42, 15.335], [2.18, 5.415, 15.304], [6.542, 1.264, 15.966], [2.184, 1.269, 15.955], [6.535, 7.485, 16.577], [2.177, 7.468, 16.551], [6.534, 3.507, 16.775], [2.177, 3.514, 16.763], [8.713, 5.498, 17.686], [4.359, 5.498, 17.685], [8.734, 1.612, 17.884], [4.343, 1.612, 17.884], [8.734, 9.344, 17.644], [4.339, 9.343, 17.644], [2.184, 11.602, 18.345], [6.542, 11.592, 18.239], [2.182, 3.811, 19.113], [6.541, 3.736, 19.13], [2.182, 7.264, 18.934], [6.54, 7.248, 18.967], [2.182, 1.366, 19.885], [6.54, 1.301, 19.797], [2.18, 9.608, 19.765], [6.538, 9.608, 19.674], [8.73, 11.614, 20.84], [4.349, 11.614, 20.841], [8.758, 7.611, 20.97], [4.316, 7.614, 20.971], [8.746, 3.333, 21.086], [4.332, 3.33, 21.087], [2.183, 5.474, 21.772], [6.542, 5.461, 21.556], [2.183, 9.802, 22.151], [6.541, 9.516, 22.012], [2.188, 1.074, 22.274], [6.546, 1.46, 22.134], [2.18, 7.518, 23.136], [6.537, 7.374, 23.02], [2.181, 3.422, 23.193], [6.535, 3.634, 23.18], [8.741, 5.5, 24.148], [4.331, 5.503, 24.148]]}, "structure_relaxed_in_r2scan": {"lattice_angstrom": [[8.716, 0.0, 0.0], [0.0, 12.304, 0.0], [-0.004, -1.254, 40.527]], "species": ["Si", "Y", "Y", "Y", "Y", "Si", "Si", "Si", "Si", "Ga", "Si", "Si", "Ga", "Si", "Ga", "Y", "Y", "Y", "Y", "Y", "Y", "Sb", "Sb", "Sb", "Sb", "Sb", "Sb", "Al", "Al", "Sb", "Sb", "Al", "Al", "Ga", "Ga", "Sb", "Sb", "Sb", "Sb", "Ga", "Ga", "Sb", "Al", "Sb", "Al", "Sb", "Al", "Sb", "Al", "Ga", "Sb", "Ga", "Sb", "Ga", "Sb", "Ga", "Sb", "Sb", "Al", "Sb", "Al", "Sb", "Al", "Sb", "Al", "Ga", "Sb", "Ga", "Sb", "Ga", "Sb", "Ga", "Sb", "Sb", "Al", "Sb", "Al", "Sb", "Al", "Sb", "Al", "Ga", "Sb", "Ga", "Sb", "Ga", "Sb", "Ga", "Sb", "Sb", "Sb", "Al", "Al", "Sb", "Sb", "Al", "Al", "Ga", "Ga", "Sb", "Sb", "Ga", "Ga", "Sb", "Sb", "Al", "Al", "Sb", "Sb", "Sb", "Sb", "Al", "Al", "Sb", "Sb", "Y", "Y", "Y", "Y", "Y", "Y", "Si", "Si", "Si", "Si", "Si", "Si", "Si", "Si", "Si", "Si", "Y", "Y", "Y", "Y", "Y", "Y", "Si", "Si", "Si", "Si", "Si", "Si", "Si", "Si", "Si", "Si", "Y", "Y", "Y", "Y", "Y", "Y", "Si", "Si", "Si", "Si", "Si", "Si", "Si", "Si", "Si", "Si", "Y", "Y"], "cartesian_positions_angstrom": [[6.544, 0.544, -17.337], [8.681, 2.594, -16.166], [4.411, 2.594, -16.165], [-0.031, 10.838, -16.226], [4.406, 10.836, -16.224], [2.186, 0.532, -15.404], [6.556, 8.909, -15.099], [2.183, 5.005, -14.866], [6.551, 4.485, -14.91], [2.187, 8.532, -14.867], [6.545, 0.759, -14.995], [2.189, 2.643, -14.122], [6.514, 6.769, -14.047], [2.186, 10.876, -13.918], [6.544, 10.92, -13.74], [0.1, 0.49, -12.967], [4.271, 0.489, -12.966], [4.406, 8.996, -12.817], [8.685, 9.002, -12.812], [4.332, 4.734, -12.77], [0.039, 4.731, -12.766], [6.543, 2.468, -12.14], [2.187, 7.059, -11.936], [2.184, 2.174, -11.58], [6.558, 6.945, -11.453], [4.317, 10.836, -10.173], [0.053, 10.837, -10.171], [2.185, 9.095, -9.993], [6.543, 9.287, -9.93], [4.398, 4.718, -9.603], [8.692, 4.713, -9.599], [6.544, 3.151, -9.577], [2.189, 3.399, -9.229], [4.374, 12.175, -7.722], [8.708, 12.178, -7.721], [6.541, 7.82, -7.655], [2.182, 7.769, -7.648], [6.54, 1.41, -7.606], [2.184, 1.377, -7.561], [4.382, 6.286, -7.546], [8.7, 6.286, -7.546], [8.716, 10.772, -5.448], [6.537, 9.228, -5.448], [8.716, 4.62, -5.448], [6.537, 3.076, -5.448], [4.358, 10.772, -5.448], [2.179, 9.228, -5.448], [4.358, 4.62, -5.448], [2.179, 3.076, -5.448], [8.716, 0.0, -3.269], [6.537, 7.684, -3.269], [8.716, 6.152, -3.269], [6.537, 1.532, -3.269], [4.358, 0.0, -3.269], [2.179, 7.684, -3.269], [4.358, 6.152, -3.269], [2.179, 1.532, -3.269], [8.716, 10.772, -1.09], [6.537, 9.228, -1.09], [8.716, 4.62, -1.09], [6.537, 3.076, -1.09], [4.358, 10.772, -1.09], [2.179, 9.228, -1.09], [4.358, 4.62, -1.09], [2.179, 3.076, -1.09], [8.716, 0.0, 1.09], [6.537, 7.684, 1.09], [8.716, 6.152, 1.09], [6.537, 1.532, 1.09], [4.358, 0.0, 1.09], [2.179, 7.684, 1.09], [4.358, 6.152, 1.09], [2.179, 1.532, 1.09], [8.716, 10.772, 3.269], [6.537, 9.228, 3.269], [8.716, 4.62, 3.269], [6.537, 3.076, 3.269], [4.358, 10.772, 3.269], [2.179, 9.228, 3.269], [4.358, 4.62, 3.269], [2.179, 3.076, 3.269], [8.716, 0.0, 5.448], [6.537, 7.684, 5.448], [8.716, 6.152, 5.448], [6.537, 1.532, 5.448], [4.358, 0.0, 5.448], [2.179, 7.684, 5.448], [4.358, 6.152, 5.448], [2.179, 1.532, 5.448], [8.724, 4.565, 7.595], [4.352, 4.565, 7.595], [6.538, 3.036, 7.623], [2.18, 3.02, 7.631], [4.354, 10.802, 7.641], [8.722, 10.802, 7.64], [2.18, 9.248, 7.637], [6.538, 9.266, 7.606], [8.718, 6.235, 9.624], [4.359, 6.234, 9.624], [2.18, 1.532, 9.872], [6.538, 1.537, 9.853], [4.364, 12.21, 9.921], [8.714, 12.21, 9.921], [6.538, 7.709, 9.746], [2.18, 7.716, 9.828], [6.539, 3.46, 11.8], [2.181, 3.477, 11.807], [4.419, 10.498, 12.075], [8.659, 10.497, 12.075], [4.367, 5.068, 12.054], [8.711, 5.068, 12.055], [6.538, 8.814, 12.219], [2.181, 9.047, 12.244], [6.54, 1.219, 13.321], [2.182, 1.256, 13.353], [-0.083, 7.474, 14.406], [4.444, 7.471, 14.407], [4.375, 3.323, 14.675], [8.705, 3.323, 14.675], [4.362, 11.762, 14.862], [0.001, 11.762, 14.861], [6.54, 9.617, 15.382], [2.182, 9.508, 15.256], [6.54, 5.476, 15.436], [2.181, 5.45, 15.37], [6.542, 1.315, 15.884], [2.182, 1.361, 15.925], [6.539, 7.564, 16.628], [2.18, 7.525, 16.578], [6.54, 3.513, 16.786], [2.182, 3.548, 16.796], [8.695, 5.515, 17.744], [4.385, 5.515, 17.745], [8.704, 1.592, 17.907], [4.379, 1.591, 17.907], [8.738, 9.405, 17.708], [4.34, 9.403, 17.708], [2.182, 11.627, 18.435], [6.541, 11.51, 17.051], [2.182, 3.743, 19.135], [6.54, 3.624, 19.148], [2.182, 7.329, 18.948], [6.54, 7.386, 19.001], [2.183, 1.385, 19.933], [6.54, 1.252, 19.883], [2.181, 9.605, 19.844], [6.538, 9.728, 19.731], [8.726, 11.627, 21.005], [4.357, 11.627, 21.005], [8.745, 7.659, 21.042], [4.335, 7.659, 21.043], [8.739, 3.308, 21.151], [4.342, 3.308, 21.151], [2.181, 5.492, 21.849], [6.541, 5.478, 21.792], [2.184, 9.707, 22.21], [6.543, 9.513, 22.078], [2.184, 1.235, 22.306], [6.541, 1.473, 22.222], [2.179, 7.506, 23.218], [6.537, 7.423, 23.141], [2.181, 3.496, 23.289], [6.54, 3.602, 23.277], [8.707, 5.514, 24.219], [4.368, 5.514, 24.219]]}}], "notes_on_the_results": {"notes": ["in its cell the two crystals have mixed, so the interface isn't abrupt: the barrier there is that of the mixed layer found, and not of the contact's own crystal and face, and the interface energy includes the heat of that reaction, as far as this thin cell and short search let it go", "the search could add or remove atoms at the chemical potentials given, as if from a reservoir, and the interface energy includes what that gained; had the two crystals been their only source, with pure elements left over or the alloy's proportions shifted, the same cells would give 0.42 J/m², or less if those elements reacted in turn"]}, "run_times": ["structure search with the learned potential PET-MAD (165 atoms): 870 s on 16 vCPUs (AMD EPYC).", "r²SCAN relaxation in our DFT code (165 atoms): 291 s on 16 vCPUs (Intel Xeon).", "r²SCAN single point in our DFT code (165 atoms): 408 s on 60 vCPUs (AMD EPYC)."]}